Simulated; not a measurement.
{"formula": "YRh4B", "space_group": "P6/mmm", "property": "orbital make-up of the electronic states", "method": {"name": "r²SCAN, with Löwdin's projections of the states", "program": "our DFT code", "known_error": "In our tests on 61 crystals, our DFT code and VASP agreed within 0.05 eV on a centre and 1 point on a share nine times in ten, but another choice of orbitals often changes a share by 10 to 60% of itself, and typically moves a centre by 0.1 eV, or by 0.3 for an early metal's d and 0.7 for a metal's p."}, "notes": ["Our DFT code projects the states on free atoms' orbitals, made orthogonal by Löwdin's method, and our own script averages over energy, so counts and shares are approximate.", "A shell's centre is the mean energy of the middle 80% of its filled states, over all its element's atoms, and its marks are the means around their 10% and 90% points. Its count includes its share of the bonds, so a formally empty shell has one too.", "Energies are from the Fermi level, and states are counted down to −12 eV, or −17 for Y 4d and B 2p. A shell may have gaps between its marks, so its centre is a mean and needn't be a level. Weight in a distant band can pull a mark far out, and the centre too.", "Densities of states are of both spins, and are converged to about 5%, except beside narrow peaks and in dips. Those at the Fermi level are averaged over about 0.1 eV, so beside a steep edge they take in its tail.", "The rest of the states lies in shells that aren't named, such as most elements' outer s, or in no orbital, as between the atoms. Most metals' empty p shells aren't projected on, so their neighbours' counts and shares take in part of that weight.", "The d shell of Y is wide enough to take in part of the neighbours' states, so its weight in the filled states and at the Fermi level can be too high."], "structure": {"cell": {"a": 5.306, "c": 7.38}, "sites": [["Y", "1a", 0, 0, 0], ["Y", "1b", 0, 0, 0.5], ["Rh", "2c", "1/3", "2/3", 0], ["Rh", "6i", 0.5, 0, 0.2963], ["B", "2d", "1/3", "2/3", 0.5]], "relaxed_in": "r²SCAN", "starting_structure": "a calculated one from the Alexandria database"}, "values": {"filled_shells": {"Y 4d": {"electrons_per_atom": 1.8, "centre_eV": -2.62, "lower_mark_eV": -5.4, "upper_mark_eV": -0.7}, "Rh 4d": {"electrons_per_atom": 8.2, "centre_eV": -2.73, "lower_mark_eV": -5.1, "upper_mark_eV": -0.6}, "B 2p": {"electrons_per_atom": 2.3, "centre_eV": -4.61, "lower_mark_eV": -6.2, "upper_mark_eV": -1.5}}, "states_at_the_fermi_level_per_eV_per_atom": 0.84, "mean_states_per_eV_per_atom_in_ranges_from_the_fermi_level": {"−1.5 to 0 eV": 1.13, "−0.3 to 0 eV": 0.9, "0 to 0.3 eV": 0.81, "0 to 1.5 eV": 0.52}, "shares_at_the_fermi_level_percent": {"Rh 4d": 78, "Y 4d": 7, "B 2p": 6, "the rest": 9}, "states_at_the_fermi_level_per_eV_per_atom_of_its_element": {"Y 4d": 0.35, "Rh 4d": 0.99, "B 2p": 0.28}}, "ground_state": {"method": "r²SCAN", "program": "our DFT code", "energy_above_hull_meV_per_atom": 119, "magnetic_order": "none"}, "notes_on_the_results": {"notes": ["Within 1.5 eV of the Fermi level the density of states, per eV and atom and averaged over about 0.1 eV, is highest (1.50) at the lower end of that range. Within 1.5 eV of the Fermi level it is lowest (0.32) at +1.30 eV."]}, "run_times": {"this_property": ["Our DFT code, r²SCAN single point with density of states (12 atoms, 320 k-points, 1,764-point k-mesh for the density of states): 26 s on 16 vCPUs (Intel Xeon)."]}}